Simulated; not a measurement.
{"formula": "Pb2IF3", "space_group": "Cmcm", "property": "band gap", "method": {"name": "HSE06, without phonons or spin–orbit coupling, but for the values that name the coupling", "program": "dft", "known_error": "In our tests on ten halides of Tl or Pb, HSE06 without spin–orbit coupling missed the measured gap by 0.3 eV on average, either way."}, "notes": ["The change that spin–orbit coupling makes to the gap is from HSE06 made self-consistent with it.", "In our tests on five halides of Tl or Pb, HSE06's gap with the coupling was 0.4 to 1.0 eV narrower than the measured one.", "Coordinates of k are in the reciprocal axes of the conventional cell."], "values": {"band_gap_eV": 3.92, "gap_type": "direct", "valence_top_at": "Γ", "conduction_bottom_at": "Γ", "least_direct_gap_eV": 3.92, "band_gap_with_spin_orbit_eV": 3.42, "gap_type_with_spin_orbit": "indirect", "least_direct_gap_with_spin_orbit_eV": 3.46}, "structure": {"cell": {"a": 4.41, "b": 14.537, "c": 9.222}, "sites": [["Pb", "8f", 0, 0.1403, 0.0316], ["I", "4c", 0, 0.4916, 0.25], ["F", "4c", 0, 0.2054, 0.25], ["F", "8f", 0, 0.2937, 0.5382]], "relaxed_in": "r²SCAN", "starting_structure": "a calculated one from the Alexandria database"}, "ground_state": {"method": "r²SCAN", "program": "dft", "energy_above_hull_meV_per_atom": 40, "band_gap_eV": 3.47, "band_gap_with_spin_orbit_eV": 2.91, "magnetic_order": "none"}, "notes_on_the_results": {"notes": ["The valence bands are as high at the zone-boundary point k = (0, 1, 0), to within 0.01 eV."]}, "run_times": {"this_property": ["HSE06 single point with band energies, 2 runs (12 atoms): 7 s (12 k-points, bands at 1 k-point) and 15 s (24 k-points, bands at 6 k-points) on 16 vCPUs (Intel Xeon).", "HSE06+SOC single point with band energies (12 atoms, 12 k-points, bands at 1 k-point): 35 s on 16 vCPUs (Intel Xeon).", "Together these used 15 vCPU-minutes."]}}